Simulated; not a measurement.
{"formula": "Ti3Pd4P4", "space_group": "Pm", "property": "band gap", "method": {"name": "HSE06, without phonons or spin–orbit coupling", "program": "dft", "known_error": "In our tests HSE06 closed several narrow gaps, of up to 0.3 eV, and an optical one of 0.75 eV. A zero can also be false where the real crystal has a lower symmetry."}, "structure": {"cell": {"a": 6.256, "b": 3.691, "c": 7.29, "beta": 91.3}, "sites": [["Ti", "1a", 0, 0, 0], ["Ti", "1a", 0.4991, 0, 0.1443], ["Ti", "1b", 0.5735, 0.5, 0.5073], ["Pd", "1a", 0.385, 0, 0.7622], ["Pd", "1a", 0.8925, 0, 0.3953], ["Pd", "1b", 0.1841, 0.5, 0.2664], ["Pd", "1b", 0.6788, 0.5, 0.8864], ["P", "1a", 0.3049, 0, 0.4453], ["P", "1a", 0.8027, 0, 0.705], ["P", "1b", 0.2714, 0.5, 0.9503], ["P", "1b", 0.7809, 0.5, 0.2017]], "relaxed_in": "r²SCAN", "starting_structure": "a calculated one from the Open Quantum Materials Database"}, "values": {"band_gap_eV": 0.0}, "ground_state": {"method": "r²SCAN", "program": "dft", "energy_above_hull_meV_per_atom": 25, "band_gap_eV": 0.0, "magnetic_order": "none"}, "notes_on_the_results": {"notes": ["The valence and conduction bands overlap, by at least 0.32 eV."]}, "run_times": {"this_property": ["HSE06 single point with band energies (11 atoms, 96 k-points, bands at 11 k-points): 37 s on 16 vCPUs (AMD EPYC)."]}}